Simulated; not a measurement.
{"formula": "Ca3GeO", "space_group": "Pnma", "property": "pair of antisites", "of": {"defect": "Ca and Ge on each other's sites", "charge": 0}, "method": {"name": "r²SCAN supercell, relaxed in a fixed cell", "program": "dft", "known_error": "It wasn't checked against measurement; in seven tests a larger cell changed it by up to 0.34 eV, and may change it by more where the two atoms aren't neighbours or leave their sites."}, "notes": ["DFT relaxed at least one pair, and any others may have been relaxed only by a learned potential (PET-OMat).", "Only the neutral defect was calculated, though in a crystal with a gap a charged one may cost less."], "caution": "The crystal's structure or ground state is in some doubt; see the notes after the results.", "values": {"energy_to_exchange_two_nearby_atoms_eV": null}, "structure": {"cell": {"a": 6.649, "b": 9.413, "c": 6.669}, "sites": [["Ca", "4c", 0.002, 0.25, 0.0384], ["Ca", "8d", 0.2353, 0.0195, 0.7353], ["Ge", "4c", 0.4934, 0.25, -0.0011], ["O", "4a", 0, 0, 0]], "relaxed_in": "r²SCAN", "starting_structure": "a measured one from the Crystallography Open Database"}, "ground_state": {"method": "r²SCAN", "program": "dft", "energy_above_hull_meV_per_atom": 0, "magnetic_order": "none"}, "notes_on_the_results": {"notes": ["Its energy isn't settled. No pair that was calculated stays exchanged: on relaxing, an atom goes back to its own site, or to another site of its element, or a like atom takes the site that it left.", "The remaining notes are on the crystal's structure and ground state.", "In r²SCAN, a gap as narrow as this crystal's is often half the real one, or less."]}, "run_times": {"this_property": ["The learned potential PET-OMat, relaxations of a supercell with an antisite pair, 2 runs (80 atoms): 47 s (7 defect positions) and 1.8 min (9 defect positions) on 16 vCPUs.", "r²SCAN relaxation in a fixed cell, 18 runs (80 atoms, 8 k-points): from 70 s (5 steps) to 7.4 min (28 steps) on 16 vCPUs (AMD EPYC), summing to 90 min.", "r²SCAN single point, 36 runs (80 atoms, 8 k-points, spin-polarised): 2.1 to 4.6 min each on 16 vCPUs, summing to 1.7 h.", "r²SCAN single point, 2 runs (20 atoms): 19 s (32 k-points) and 31 s (108 k-points) on 4 vCPUs (AMD EPYC).", "Together these used 52 vCPU-hours.", "Its runs, timed or not, include those on the perfect crystal."]}}